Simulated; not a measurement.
{"formula": "Nb", "space_group": "Im-3m", "property": "a calculation that gave no result", "of": {"calculation": "a search for hops corrected by DFT", "settings": {"ion": "Nb", "by": "interstitial", "directions": 1}}, "method": {"name": "a search for hops corrected by DFT, for the crystal as relaxed in r²SCAN", "program": "UPET 0.3.1, and the DFT code"}, "structure": {"cell": {"a": 3.302}, "sites": [["Nb", "2a", 0, 0, 0]], "relaxed_in": "r²SCAN", "starting_structure": "a measured one from the Crystallography Open Database"}, "ground_state": {"method": "r²SCAN", "program": "dft", "energy_above_hull_meV_per_atom": 0, "magnetic_order": "none"}, "notes_on_the_results": {"notes": ["No barrier is given for interstitial Nb, since DFT didn't settle the saddle in 10 steps from the learned potential's structure. The search ran in the learned potential PET-MAD, in a supercell of 54 atoms that repeats every 9.9 Å, with the crystal's lattice held. The interstitial is neutral, since the crystal is a metal. As the potential relaxes it in this supercell, without DFT, the interstitial is a pair of Nb atoms 2.42 Å apart that share one Nb site. Energies are counted from the interstitial's lowest form, and the potential's values, in the same supercell, are in brackets. Those, and the lengths of the hops, come from structures that the potential relaxed and DFT didn't. The hop calculated in r²SCAN is one in which 2 atoms move together, by 1.29 and 1.13 Å, with its saddle at 0.42 eV (0.00). DFT's steps broke off before they had settled the saddle at 0.42 eV, so that energy is only the last step's, and is no result. The potential's own energies, on structures that it relaxed and DFT didn't, give 0.00 eV in this supercell. Taken as they stand, DFT's give a path along ⟨111⟩ at 0.42 eV. That figure comes from a run that broke down, so it is no result. In the supercell the potential has 0.00 eV for the saddle that limits its own easiest path, and on the same structures, with no atom moved, a second potential, PET-OMat, has −0.01 eV."]}, "run_times": {"this_calculation": ["The learned potential PET-MAD, relaxations and nudged elastic bands for an interstitial's hops (55 atoms, at least 3 paths, minima and saddles relaxed again with 217 atoms): 97 s on 16 vCPUs (Intel Xeon).", "The learned potential PET-MAD, finite-difference Hessian to precondition DFT's steps, 2 runs (55 atoms): 59 s each on 4 vCPUs (AMD EPYC).", "r²SCAN single point, 14 runs (55 atoms, 54 k-points): 2.1 to 6.1 min each on 16 vCPUs, summing to 47 min.", "Together these used 13 vCPU-hours."]}}